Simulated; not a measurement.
{"title": "A matched pair for the selective deposition of Ru: Ru(dmbd)(CO)₃, with no inhibitor, on W(110) and on SiOCH", "precursor": "Ru(dmbd)(CO)₃ [tricarbonyl(2,3-dimethylbutadiene)ruthenium]", "co-reactant": "H₂ [hydrogen]", "series": ["Selective deposition: Ru(dmbd)(CO)₃ [tricarbonyl(2,3-dimethylbutadiene)ruthenium], with no inhibitor, on two surfaces. The first is each member in turn, and the second is methylated amorphous SiO₂ (a model of SiOCH), with 2.8 Si–CH₃ and 1.4 OH per nm²", "Selective deposition: each precursor, with no inhibitor, on two surfaces. The first is bare W(110), and the second is methylated amorphous SiO₂ (a model of SiOCH), with 2.8 Si–CH₃ and 1.4 OH per nm²"], "method": "Plane-wave PAW DFT, on periodic slabs. Learned potentials quenched any glass and proposed the poses and paths, and r²SCAN+rVV10 refined the lowest, so it gives the structures, bond lengths and charges. The other functionals' energies are single points on those structures, with hybrids only where the slab has a gap. A lower pose or path may exist, and only a few sorts of first reaction were searched.", "known_errors": "Such calculations failed our test of whether they predict a measured selectivity. A kinetic rule, which we fixed beforehand, turned their energies into a call of growth on one surface, on the other, or with no selectivity. It was right for 22 of 50 published cases (44%), where always saying “no selectivity” is right for 25. Of the 25 selective cases it got 6 and had 3 backwards, and it called 9 of the other 25 selective. Where all the functionals agreed it was right for 19 of 38. On 24 further cases it got 11, as does that same guess. This tests the slabs, the energies and that rule together, and says nothing of any one energy's accuracy. The simpler comparisons of rates that are given here weren't tested themselves, and neither they nor the methods' agreement should be read as a forecast of whether or where a film grows. Each surface is one small, ideal patch, which is taken to stay as it is. A rate is that of the most reactive site that was found, however scarce, so a face with few such sites can seem as reactive as one with many. Steps, grain boundaries, dirt, later reactions, the precursor's decomposition in the gas and the growth of nuclei are left out, so a ratio of first steps' rates isn't a film's selectivity. This method's transition states missed our check against measurements: r²SCAN+rVV10 put 18 of 19, mostly of small molecules on silicon and metals, lower against the gas than experiments do, and was off by 0.38 eV on average (76% of their mean size, or 3.7 decades in a rate at 250 °C), and rev-vdW-DF2 by 0.30 eV (59%). A second check judged r²SCAN+rVV10's mean errors by pass marks that we fixed beforehand. Its measurements are mostly of small molecules, and its desorptions mostly of weakly bound ones, near 200 K. The 55 free-energy barriers to desorption from metals were 22% off, mostly too high, which passes, but is no better than guessing one value for all (rev-vdW-DF2 was 30% off, mostly too low, and misses). Without Au and Ag r²SCAN+rVV10's error is 32%, which would miss. The 31 on bare oxides and graphite were 18% off, which passes (rev-vdW-DF2 was 29% off, and misses). The 20 prefactors of desorption were 1.5 decades off, mostly too high, which only just passes, but is no better than guessing one value for all. The 16 free-energy barriers to a first reaction on metals were 26% off, mostly too low, which misses (rev-vdW-DF2 was 26% off, mostly too low, and misses). The 14 free-energy barriers to a layer's decomposition on metals were 51% off, mostly too high, which misses, and is no better than guessing one value for all (rev-vdW-DF2 was 50% off, and misses). The worst was four times too high, in a perfect layer that left its fragments no free site, and 3 more layers gave no value. The 10 chances that a precursor reacts at a collision were 4.2 decades off, too high in 8, which misses, and is no better than guessing one value for all (rev-vdW-DF2 was 4.0 decades off, too high in 8, and misses). About half of those references are our estimates from the dose that saturates a face, whereas the calculation is for its best site. The 12 chances that H₂ or CH₄ reacts at a collision with a metal were 1.6 decades off, too high in 12, which passes (rev-vdW-DF2 was 1.0 decades off, too high in 10, and passes). The 43 full layers' densities were 27% off, which misses. On metals the outcome was right for 42 of 43 molecules that react on heating, and 18 of 27 that leave whole, which misses. Another 5 of its slowest cases hadn't ended. No rate was checked for a precursor of Mo, Ru or Hf, on a native oxide, or for any precursor on a layer. The SiOCH slab may not be in its lowest form. ", "definitions": "Energies are electronic ones, in eV, with no zero-point term. A binding energy, a top and a reaction energy count from the surface and the molecule apart, and are negative where they lie lower. A reaction's top is its highest saddle, or what stands in for one, and its products may lie higher still. Its barrier is that top above the whole molecule's bound state, as it's given. No barrier was searched between that state and the gas or a path's start, so the desorption barrier is taken as the binding's size. A reaction's values are those of the site where its path was followed, and its product may lie lower at another. A table of the fastest reaction's rates takes each method's own fastest at each temperature. A star marks what is bound to the surface, and ·H a molecule or ligand that has taken up a hydrogen.", "rates": {"about": "Rates are by transition-state theory, from each named method's energies on r²SCAN+rVV10's structures, with a value for each temperature. The spread is the range of the methods' logarithms. rev-vdW-DF2 and optB88-vdW are close kin, so their agreement shows little. Gases are ideal, with their translation, rigid rotation, symmetry number and spin. Calculated vibrations are r²SCAN+rVV10's harmonic ones, of the whole molecule and of the surface's light atoms that it engages. A small imaginary one counts as real, and any under 50 cm⁻¹ is raised to that. Estimated vibrations come from a rule of ours, which turns a gas's rigid motions into soft vibrations and is fitted to calculated ones, so their prefactors are only typical ones. On 919 calculated states, most of them outside that fit, it misses the free energy's thermal part by 12% on average (about 13-fold in a rate at 280 °C), and by far more with bulky ligands, so it's shifted to match a like calculated state where there is one. Where H₂ meets a precursor's fragment, the estimate for a top or an added product is instead the median of the like calculated ones, which misses those by 7% on average. Every site is taken to cover 0.2 nm², to match the calculated one, to ignore its neighbours and to trap each molecule that strikes it while it's empty. Desorption follows from that by detailed balance. “At once” marks a constant over kT/h, about 10¹³ s⁻¹, where this theory fails and no spread is given. A reaction's rate is how fast an unreacted site is converted for good, if that were its only reaction. A product can fall back until its by-product leaves, or until a further step uses it up, which is assumed to take a second. Only the time that a site spends unreacted is counted, so a rate can exceed that step's. An H atom that splits off an arriving molecule on a metal is assumed not to return. The rate includes the wait for a molecule, so it can't exceed the collisions, and methods that all reach that limit may still differ on the barrier. Tunnelling, other conformers and a weakly bound molecule's free gliding are left out, so the spread isn't the whole error. These are single steps on an ideal face, and not rates of growth.", "celsius": [150, 250, 350], "pressures_Pa": {"precursor": 10, "co-reactant": 100}}, "surfaces": {"W(110)": {"is": "bare W(110)", "work_function_eV": {"r²SCAN+rVV10": 4.99}}, "SiOCH": {"is": "methylated amorphous SiO₂ (a model of SiOCH), with 2.8 Si–CH₃ and 1.4 OH per nm²", "note": "This is one patch of 1.5 nm² of one glass, whose sites differ from each other and from other patches'. It has strained small rings, and hollows about 5 Å deep. Its methyls are all on top, where a real low-k film also has them inside, and often pores.", "slab's_band_edges_from_the_vacuum_eV": {"r²SCAN+rVV10": {"highest_filled": -7.73, "lowest_empty": -1.43}, "HSE06-D3(BJ)": {"highest_filled": -8.57, "lowest_empty": -1.24}}}}, "precursor_on_the_clean_surfaces": {"W(110)": {"cell": "1.13 nm², 64 atoms before the gas, 3×3 k-points and 540 eV", "whole_molecule": {"held_by": "8 bonds between its C and the face's W, 4 bonds between its O and the face's W and 3 bonds between its Ru and the face's W", "shortest_distances_Å": {"its C to the face's W": 2.11, "its O to the face's W": 2.12, "its Ru to the face's W": 2.76}, "its_most_stretched_bond": "C–O, by 20%", "bader_charge_of_the_bound_molecule_e": -2.94, "binding_energy_eV": {"r²SCAN+rVV10": -5.74, "rev-vdW-DF2": -5.03, "optB88-vdW": -4.74, "spread": "1.00 eV (17%)"}, "vibrations": "calculated", "desorption": {"log10_prefactor_per_second_at_250_C": 21.7, "log10_rate_constant_per_second": {"r²SCAN+rVV10": [-46.8, -33.7, -24.8], "rev-vdW-DF2": [-38.3, -26.8, -19.1], "optB88-vdW": [-35.0, -24.1, -16.8], "spread": [11.8, 9.6, 8.0]}}}, "fastest_reaction_by_r²SCAN+rVV10_at_250_C": {"equation": "Ru(dmbd)(CO)₃ → C₉H₉O₃Ru* + H*, by C–H scission", "doubts": ["Some of these results are doubtful; see the notes after them."], "sort": "scission of one of its C–H bonds", "lengths_at_its_top_Å": {"C–H, parting": 1.53}, "bader_charge_of_the_gas's_atoms_at_its_end_e": -3.47, "barrier_eV": {"r²SCAN+rVV10": 0.91, "rev-vdW-DF2": 0.91, "optB88-vdW": 0.97, "spread": "0.06 eV (7%)"}, "top_eV": {"r²SCAN+rVV10": -4.83, "rev-vdW-DF2": -4.12, "optB88-vdW": -3.77, "spread": "1.06 eV (22%)"}, "vibrations": "calculated and estimated", "log10_prefactor_per_second_at_250_C": 13.0, "notes_on_the_results": {"doubts": ["By r²SCAN+rVV10 at 250 °C its H could return within a second, so its rate holds only if that H is carried off."]}}, "log10_rate_of_the_fastest_reaction_per_site_per_second": {"r²SCAN+rVV10": [3.0, 4.1, 4.1], "rev-vdW-DF2": [3.0, 4.1, 4.1], "optB88-vdW": [2.3, 3.9, 4.1], "spread": [0.7, 0.2, 0.0]}, "other_reactions": [{"equation": "Ru(dmbd)(CO)₃ → Ru(dmbd)(CO)₂* + CO*", "r²SCAN+rVV10": {"top_eV": -5.38}, "notes_on_the_results": {"doubts": ["At 250 °C its product mostly falls back."]}}]}, "SiOCH": {"cell": "1.45 nm², 109 atoms before the gas, 1×1 k-points and 540 eV", "whole_molecule": {"held_by": "1 hydrogen bond between its O and the face's H", "shortest_distances_Å": {"its O to the face's H": 2.14}, "bader_charge_of_the_bound_molecule_e": 0.0, "binding_energy_eV": {"r²SCAN+rVV10": -0.69, "rev-vdW-DF2": -0.59, "optB88-vdW": -0.89, "HSE06-D3(BJ)": -0.77, "ωB97M-V": -0.72, "spread": "0.30 eV (43%)"}, "vibrations": "calculated", "desorption": {"log10_rate_constant_per_second": {"r²SCAN+rVV10": [11.8, "at once", "at once"], "rev-vdW-DF2": [12.9, "at once", "at once"], "optB88-vdW": [9.3, 11.1, 12.3], "HSE06-D3(BJ)": [10.8, 12.3, "at once"], "ωB97M-V": [11.3, 12.7, "at once"], "spread": [3.6, null, null]}}}, "fastest_reaction_by_r²SCAN+rVV10_at_250_C": {"equation": "O–H* + Ru(dmbd)(CO)₃ → O–Ru(CO)₃(dmbd·H)*", "doubts": ["Some of these results are doubtful; see the notes after them."], "sort": "addition of the face's O–H to its dmbd ligand and its Ru", "lengths_at_its_top_Å": {"O–H, parting": 1.56, "H–C, forming": 1.22, "Ru–O, forming": 2.97}, "bader_charge_of_the_gas's_atoms_at_its_end_e": 0.7, "barrier_eV": {"r²SCAN+rVV10": 1.22, "rev-vdW-DF2": 1.19, "optB88-vdW": 1.19, "HSE06-D3(BJ)": 1.28, "ωB97M-V": 1.23, "spread": "0.09 eV (7%)"}, "top_eV": {"r²SCAN+rVV10": 0.53, "rev-vdW-DF2": 0.6, "optB88-vdW": 0.3, "HSE06-D3(BJ)": 0.51, "ωB97M-V": 0.5, "spread": "0.30 eV (57%)"}, "vibrations": "calculated", "log10_prefactor_per_second_at_250_C": 12.1, "notes_on_the_results": {"doubts": ["By r²SCAN+rVV10 at 250 °C its product mostly falls back, so its rate rests on the assumed further step, and would be higher if that is quicker.", "A path with a saddle 0.34 eV lower was passed over, for its poorer product or its other stages."]}}, "log10_rate_of_the_fastest_reaction_per_site_per_second": {"r²SCAN+rVV10": [-9.1, -9.5, -9.6], "rev-vdW-DF2": [-10.1, -10.9, -9.9], "optB88-vdW": [-6.3, -7.4, -7.6], "HSE06-D3(BJ)": [-9.0, -9.9, -9.7], "ωB97M-V": [-8.7, -9.1, -9.5], "spread": [3.8, 3.5, 2.3]}, "other_reactions": [{"equation": "Ru(dmbd)(CO)₃ → Ru(dmbd)(CO)₂* + CO", "r²SCAN+rVV10": {"top_eV": 0.94, "reaction_energy_with_the_by_product_in_the_gas_eV": 1.06}}]}}, "co_reactant_on_the_clean_surface": {"W(110)": {"cell": "1.13 nm², 64 atoms before the gas, 3×3 k-points and 510 eV", "doubts": ["Some of these results are doubtful; see the notes after them."], "whole_molecule": {"held_by": "2 bonds between its H and the face's W", "shortest_distances_Å": {"its H to the face's W": 1.87}, "its_most_stretched_bond": "H–H, by 21%", "bader_charge_of_the_bound_molecule_e": -0.18, "binding_energy_eV": {"r²SCAN+rVV10": -0.57, "rev-vdW-DF2": -0.42, "optB88-vdW": -0.35, "spread": "0.22 eV (39%)"}, "vibrations": "calculated", "desorption": {"log10_prefactor_per_second_at_250_C": 14.7, "log10_rate_constant_per_second": {"r²SCAN+rVV10": [8.5, 9.7, 10.5], "rev-vdW-DF2": [10.3, 11.1, 11.7], "optB88-vdW": [11.1, 11.8, 12.3], "spread": [2.6, 2.1, 1.8]}}}, "fastest_reaction_by_r²SCAN+rVV10_at_250_C": {"equation": "H₂ → H* + H*", "sort": "scission of its H–H bond", "lengths_at_its_top_Å": {"H–H, parting": 1.04}, "bader_charge_of_the_gas's_atoms_at_its_end_e": -0.98, "barrier_eV": {"r²SCAN+rVV10": 0.03, "rev-vdW-DF2": 0.04, "optB88-vdW": 0.05, "spread": "0.02 eV"}, "top_eV": {"r²SCAN+rVV10": -0.55, "rev-vdW-DF2": -0.38, "optB88-vdW": -0.3, "spread": "0.25 eV (45%)"}, "reaction_energy_eV": {"r²SCAN+rVV10": -1.77, "rev-vdW-DF2": -1.44, "optB88-vdW": -1.34, "spread": "0.43 eV (24%)"}, "vibrations": "calculated"}, "log10_rate_of_the_fastest_reaction_per_site_per_second": {"r²SCAN+rVV10": [6.3, 6.2, 6.2], "rev-vdW-DF2": [6.3, 6.2, 6.1], "optB88-vdW": [6.2, 6.2, 6.1], "spread": [0.1, 0.0, 0.1]}, "notes_on_the_results": {"doubts": ["The bound molecule has a bond far longer than in the gas (H–H, by 21%), so it's only loosely called whole."]}}}, "co_reactant_on_what_the_precursor_leaves_at_250_C": {"SiOCH": {"the_fragment": "It's the product of O–H* + Ru(dmbd)(CO)₃ → O–Ru(CO)₃(dmbd·H)*. The fragment is taken as given. By r²SCAN+rVV10 at 250 °C and 10 Pa it forms at 10^-7.8 s⁻¹ for each site, and falls back at 10^1.6 s⁻¹. ·H₂ marks a ligand that has taken up two hydrogens. An atom that is called the face's may be the fragment's.", "cell": "1.45 nm², 132 atoms before the gas, 1×1 k-points and 540 eV", "whole_molecule": {"held_by": "no bond or hydrogen bond, going by distances", "shortest_distances_Å": {"its H to the face's O": 2.68}, "bader_charge_of_the_bound_molecule_e": 0.0, "binding_energy_eV": {"r²SCAN+rVV10": -0.07, "rev-vdW-DF2": -0.08, "optB88-vdW": -0.1, "HSE06-D3(BJ)": -0.08, "ωB97M-V": -0.08, "spread": "0.03 eV"}, "vibrations": "calculated", "desorption": {"log10_prefactor_per_second_at_250_C": 12.6, "log10_rate_constant_per_second": {"r²SCAN+rVV10": [12.8, 12.8, 12.7], "rev-vdW-DF2": [12.7, 12.7, 12.7], "optB88-vdW": [12.4, 12.5, 12.5], "HSE06-D3(BJ)": [12.7, 12.7, 12.6], "ωB97M-V": [12.7, 12.7, 12.7], "spread": [0.4, 0.3, 0.2]}}}, "fastest_reaction_by_r²SCAN+rVV10_at_250_C": {"equation": "Ru(CO)₃(dmbd·H)* + H₂ → RuH(CO)₃* + dmbd·H₂", "doubts": ["Some of these results are doubtful; see the notes after them."], "sort": "transfer of its hydrogen to the fragment's dmbd·H", "lengths_at_its_top_Å": {"H–H, parting": 1.06, "H–C, forming": 1.55, "Ru–H, forming": 1.7}, "barrier_eV": {"r²SCAN+rVV10": 1.05, "rev-vdW-DF2": 1.06, "optB88-vdW": 1.09, "HSE06-D3(BJ)": 0.91, "ωB97M-V": 1.07, "spread": "0.18 eV (17%)"}, "top_eV": {"r²SCAN+rVV10": 0.98, "rev-vdW-DF2": 0.98, "optB88-vdW": 0.98, "HSE06-D3(BJ)": 0.82, "ωB97M-V": 0.99, "spread": "0.17 eV (17%)"}, "reaction_energy_with_the_by_product_in_the_gas_eV": {"r²SCAN+rVV10": 0.89, "rev-vdW-DF2": 0.85, "optB88-vdW": 1.04, "HSE06-D3(BJ)": 0.66, "ωB97M-V": 0.86, "spread": "0.38 eV (43%)"}, "the_same_with_the_product_settled_to_a_lower_form_which_the_rates_do_not_use_eV": {"r²SCAN+rVV10": 0.75, "rev-vdW-DF2": 0.75, "optB88-vdW": 0.87, "HSE06-D3(BJ)": 0.5, "ωB97M-V": 0.71, "spread": "0.37 eV (49%)"}, "desorption_barrier_of_the_by_product_eV": {"r²SCAN+rVV10": 0.79, "rev-vdW-DF2": 0.71, "optB88-vdW": 0.96, "HSE06-D3(BJ)": 0.74, "ωB97M-V": 0.87, "spread": "0.25 eV (32%)"}, "vibrations": "calculated", "log10_prefactor_per_second_at_250_C": 11.5, "notes_on_the_results": {"doubts": ["A stretch of its way has no located saddle, and a higher one may lie there."]}}, "log10_rate_of_the_fastest_reaction_per_site_per_second": {"r²SCAN+rVV10": [-7.3, -4.9, -3.1], "rev-vdW-DF2": [-7.3, -4.8, -2.8], "optB88-vdW": [-6.9, -4.2, -2.4], "HSE06-D3(BJ)": [-5.4, -3.5, -2.1], "ωB97M-V": [-5.7, -3.1, -1.3], "spread": [1.9, 1.8, 1.8]}, "other_reactions": [{"equation": "Ru(CO)₃(dmbd·H)* + H₂ → RuH(CO)₃(dmbd·H)* + H*, with that H on an atom that held the fragment", "r²SCAN+rVV10": {"top_eV": 1.14, "reaction_energy_eV": 0.38}, "notes_on_the_results": {"doubts": ["At 250 °C its product mostly falls back."]}}, {"equation": "Ru(CO)₃(dmbd·H)* + H₂ → Ru(CO)₂(dmbd·H)(H₂)* + CO", "doubts": ["Some of these results are doubtful; see the notes after them."], "r²SCAN+rVV10": {"top_eV": 1.34, "reaction_energy_with_the_by_product_in_the_gas_eV": 1.06}, "notes_on_the_results": {"doubts": ["Its saddle is very loose, or another motion's."]}}]}}, "comparison": {"about": "These are calculated steps on ideal slabs, and no forecast of whether or where a film grows, even where the methods agree. A rule that we built on such steps called 22 of 50 published cases of selective deposition rightly (44%), where always saying “no selectivity” gets 25. What follows comes from the same states as the rates above. The precursor's uptake is how often an empty site gains it for at least a second. Where the bound molecule stays that long, every collision is assumed to count, less any that a calculated saddle before that state turns back. Otherwise it's the collisions times the chance of its likeliest reaction that leaves its central atom there. It has a range where a product can fall back or carry that atom off, or where the whole molecule, if it ignored its neighbours, would fill most sites but leaves within a second, as the further step that uses that state up takes a second or no time. Where r²SCAN+rVV10 has a by-product leave within that second, its calculated exit is the further step, and gives no range.", "log10_of_the_precursor's_uptake_on_W(110)_over_that_on_SiOCH": {"r²SCAN+rVV10": [13.3, "12.0 to 13.6", "11.1 to 13.7"], "rev-vdW-DF2": [14.3, "12.6 to 15.0", "11.6 to 14.0"], "optB88-vdW": [10.5, "9.7 to 11.5", "9.2 to 11.7"], "spread": [3.8, 3.5, 2.4]}, "at_250_C": "By r²SCAN+rVV10, on W(110) the precursor binds by 5.7 eV and stays, and is assumed to be taken up at every collision, which is an upper limit, as any barrier on its way in is left out. On SiOCH the precursor is taken up by reacting (O–H* + Ru(dmbd)(CO)₃ → O–Ru(CO)₃(dmbd·H)*), at about 10^-9 s⁻¹, or at about 10^-8 s⁻¹ if that product, which can fall back, is used up at once. On SiOCH that reaction may have an easier way than the one that is given, so the rate may be too low. Its calculated uptake is at least tenfold faster on W(110) by all 3 methods."}}